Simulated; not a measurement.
{"formula": "SrEuTe2", "space_group": "R-3m", "property": "magnetic ordering temperature, exchange couplings and magnons", "method": {"name": "r²SCAN+U (U = 5.4 eV on Eu) linear response, with a classical Monte Carlo", "program": "The DFT code and UppASD 6.0.2"}, "notes": ["These values belong to the calculated collinear order, which may well not be the real one, and another order would have others.", "The spins are turned slightly, with all the electrons free to relax, and the energy is mapped on E = −Σ J e·e over pairs of unit vectors, so a positive J favours parallel spins.", "The model leaves out anisotropy, which can hold a collinear order against a small gain.", "The Curie–Weiss temperature is much rougher than an ordering temperature, and can have the wrong sign where couplings compete.", "A coupling's neighbours are the number of such pairs that an atom of its first site has, on average.", "The values leave out spin–orbit coupling.", "The remaining notes are on the crystal's structure and ground state.", "r²SCAN can make the volume of a compound of divalent Eu 5% too small."], "caution": "Some of these results are doubtful; see the notes after them.", "values": {"curie_temperature_K": null, "mean_field_temperature_K": null, "curie_weiss_temperature_K": 6.1, "model_keeps_the_order": false, "magnon_bandwidth_meV": null, "mean_spins_with_what_they_induce_μB": {"Eu": 7.0}, "chief_couplings": [{"pair": "Eu–Eu", "distance_Å": 4.66, "neighbours": 6, "J_meV": 0.28}]}, "structure": {"cell": {"a": 4.662, "c": 22.867}, "sites": [["Sr", "3a", 0, 0, 0], ["Eu", "3b", 0, 0, 0.5], ["Te", "6c", 0, 0, 0.2483]], "relaxed_in": "r²SCAN+rVV10", "starting_structure": "a calculated one from the Materials Project"}, "ground_state": {"method": "r²SCAN+rVV10", "program": "dft", "energy_above_hull_meV_per_atom": 6, "magnetic_order": "ferromagnetic", "kind_of_order_is_decided_in_this_method": false}, "notes_on_the_results": {"notes": ["Europium's couplings are weak, so they can be sensitive to the PAW data, to the U, and to the orbitals on which that acts, which here are orthogonalised pseudo-atomic ones.", "In this calculation it is an insulator.", "All of one atom's couplings add up to: Eu +1.59 meV. The model fades them out between 7 and 14 Å, and each sum is of the faded ones, though the chief couplings are given whole.", "Cooled in UppASD, the model ends in another collinear order, 0.06 meV per spin below this order. That gain is 7.1% of the cooled state's energy. In that state the Eu–Eu pairs at 9.33 Å that are parallel in this order have a mean cosine of 0.00, and the Eu–Eu pairs at 10.43 Å that are parallel in this order have a mean cosine of −1.00.", "In a classical Monte Carlo (UppASD) the cooled state orders at 4.2 K, against 6.6 K in mean field. Since that state isn't the collinear order that was calculated, neither of its temperatures is given as a value.", "The response is on a k-mesh of 196 points, with a smearing of 0.05 eV.", "The remaining notes are on the crystal's structure and ground state.", "The magnetic order is undecided, since the lowest states are too close to rank with confidence.", "r²SCAN puts europium's filled 4f states too high, which often closes a gap, and then makes its magnetic order unreliable. In that functional the crystal's electrons nearly fill whole bands, so the real one may well be a semiconductor.", "r²SCAN+rVV10 can choose the wrong magnetic order in a metal."]}, "run_times": {"this_property": ["r²SCAN+U single point (4 atoms, 108 k-points, spin-polarised, light settings): 11 s on 4 vCPUs (Intel Xeon).", "r²SCAN+U single point with exchange couplings (4 atoms, 196 k-points, spin-polarised): 3.0 min on 4 vCPUs (Intel Xeon).", "UppASD, classical Heisenberg Monte Carlo temperature scan with the model's ground state (1 spin and 45 couplings per cell, supercells of some thousands of spins): 2.9 min on 2 vCPUs (Intel Xeon).", "Together these used 18 vCPU-minutes."]}}